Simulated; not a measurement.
{"formula": "VCo3", "space_group": "P6_3/mmc", "property": "relaxed structure and ground state", "method": {"name": "PBEsol", "program": "dft", "in_general": "The crystal is relaxed with density functional theory in a plane-wave PAW code, using PBEsol, a GGA functional, with spin. DFT starts from a learned potential's guess (PET-MAD or PET-OMat) where that lies near the starting structure, and from the starting structure too where the guess goes far. A few collinear magnetic orders are tried wherever a moment survives, and the relaxation keeps the starting symmetry unless such an order lowers it. All this is at 0 K, for perfectly ordered crystals, without zero-point energy, spin–orbit coupling, a Hubbard U or long-range dispersion forces."}, "values": {"volume_Å3_per_atom": 10.41, "density_g_per_cm3": 9.08, "formation_energy_eV_per_atom": -0.225, "band_gap_eV": 0.0, "magnetic_order": "none"}, "structure": {"cell": {"a": 4.909, "c": 11.967}, "sites": [["V", "2b", 0, 0, 0.25], ["V", "4f", "1/3", "2/3", 0.089], ["Co", "6h", 0.5046, 0.0092, 0.25], ["Co", "12k", 0.1661, 0.3322, 0.5826]], "relaxed_in": "PBEsol", "starting_structure": "a calculated one from the Materials Project", "before_relaxation": {"space_group": "P6_3/mmc", "cell": {"a": 4.924, "c": 12.012}, "sites": [["V", "2b", 0, 0, 0.25], ["V", "4f", "1/3", "2/3", 0.089], ["Co", "6h", 0.5047, 0.0094, 0.25], ["Co", "12k", 0.1662, 0.3324, 0.5825]]}}, "notes_on_the_results": {"notes": ["Relaxed VCo₃: space group P6_3/mmc, 24 atoms in the primitive cell, 10.41 Å³ per atom, 9.08 g/cm³", "Neighbours: V1 has 12 Co at 2.45 Å [anticuboctahedron]. V2 has 12 Co (3 at 2.42, 6 at 2.46 and 3 at 2.50 Å) [cuboctahedron]. Co1 has 8 Co (2 at 2.39, 4 at 2.44 and 2 at 2.52 Å) and 4 V (2 at 2.42 and 2 at 2.45 Å) [anticuboctahedron]. Co2 has 8 Co at 2.43 to 2.46 Å and 4 V (1 at 2.45, 2 at 2.46 and 1 at 2.50 Å) [cuboctahedron]. The shortest V–V distance is 3.43 Å.", "Formation energy: −0.225 eV per atom, from bcc V (space group Im-3m) and ferromagnetic hcp Co (space group P6_3/mmc).", "Magnetism: no moments. No lower state came from starting with parallel or opposed spins.", "Band gap (PBEsol): none, so it is a metal. The density of states at the Fermi level, averaged over about 0.1 eV, is 0.68 per eV per atom."]}, "run_times": {"this_calculation": ["PBEsol single point, 11 runs (24 atoms): from 11 s (147 k-points, light settings) to 50 s (147 k-points, spin-polarised, light settings) on 4 vCPUs (AMD EPYC), summing to 4.4 min.", "PBEsol single point, 4 runs (spin-polarised, light settings): from 17 s (24 atoms, 147 k-points) to 55 s (48 atoms, 72 k-points) on 16 vCPUs (AMD EPYC), summing to 2.5 min.", "PBEsol relaxation (24 atoms, 192 k-points, 5 steps): 13 s on 16 vCPUs (AMD EPYC).", "PBEsol single point with band energies (24 atoms, 256 k-points, bands at 104 k-points): 22 s on 16 vCPUs (AMD EPYC).", "Together these used 67 vCPU-minutes."]}}